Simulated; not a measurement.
{"series": "Guests making the same hops into vacancies of amorphous ZrB₂, in which only the guest changes", "guest": "Ru", "host": "amorphous ZrB₂", "what": "One Ru atom on a site of Zr, hopping into a vacancy of that site's element beside it. A real glass needn't diffuse by vacancies, which can close up, above all when it's warm.", "method": "Plane-wave PAW DFT in our DFT code, in neutral cells at the host's own lattice, with a Gaussian smearing of 0.1 eV and no vibrational terms. r²SCAN relaxed the atoms to about 0.025 eV/Å, and ran climbing-image elastic bands to 0.06, at the one k-point (¼, ¼, ¼) and without the program's default test that a top has only one unstable direction. Its energies are single points with a search for lower electronic states, on a shifted 2×2×2 mesh, with a smooth cutoff centred on 510 eV, and are extrapolated to no smearing. PBEsol and RPBE have the same structures, scaled to the host's volume in that functional, with no relaxation or search of their own, so a very low barrier can come out negative. They start from r²SCAN's state, or for a foreign guest from V to Ni afresh, with a moment on it.", "search": "The learned potential PET-MAD-S 1.6 tried 24 random vacancies, each with up to three of its nearest like atoms. 23 stayed open at both ends of a hop with a barrier, and each took its easiest such hop. r²SCAN ran 12 of them for the host's own atom, and these are among those that it confirmed. So they aren't a fair sample of all its sites, and probably favour that atom over a guest. A guest starts from that atom's band. The potential also relaxed three bowed paths for it, and r²SCAN ran the lowest that went another way, if that was about as low. Other neighbours' hops, and the vacancy's way back round the guest, weren't tried.", "definitions": "The substitution energy is that of exchanging a host atom for the guest, with both elements as reservoirs. It and the binding count from any lower state to which the host relaxed once its atom was put back (host_settled_by_eV). A vacancy's formation energy is against its own element too. The binding is positive where the guest makes the vacancy cheaper to form. The barrier is the path's top over its start. The activation over the host's own atom is the guest's barrier, less that atom's on the same hop and less the binding. An element's reference is its crystal, relaxed in each functional: hexagonal close-packed Ru; hexagonal close-packed Zr. A rate is (kT/h) exp(−barrier/kT), with that prefactor assumed, for a guest that is already at the start. It ignores the hop back, and so is no rate of diffusion. Neighbours lie within 0.45 Å of the sum of the two covalent radii. Charges and volumes are Bader's, and are null where the program warned of unstable basins at or beside the guest, and for Be, whose charges proved erratic. Moments are Hirshfeld's, and in a host that is otherwise no magnet a small one on the cell alone may be an artefact. atoms_near lists those within 3.6 Å of the guest, by their x, y and z from it in Å. band is at the one k-point, and gives each image's distance of the guest from its start in Å, and its energy in eV. Of the other bands, an unfinished one was usually stopped as too high, so its top is no saddle, and one to no well ends under 0.05 eV below its top. band's_warnings are the program's own codes. estimated_change_at_a_relaxed_volume_eV comes from the pressures and the bulk modulus, and isn't included in any value.", "lab_check": "This sort of host hasn't been checked. In metallic glasses, changes between guests in the main method's mean activation over the host's own atom missed those in measured activation energies of diffusion by 105% of their size.", "known_errors": "Sites differ, and one guest's barriers in one host scatter by a median 60% of their mean. A missed path leaves a barrier too high. Twice as many bowed paths from another seed moved 48 barriers by a mean of 0.000 eV (0.0% of their mean size). Going from the one k-point to the mesh moved 1309 barriers of voids and vacancies by a mean of 0.05 eV (5% of their mean size), and a 3×3×3 mesh then moved 16 voids' barriers by a mean of 0.02 eV (1% of their mean size). VASP's r²SCAN, on the same structures, differed from 23 barriers by a mean of 0.005 eV (0.5% of their mean size). The test of a top's order left 13 voids' barriers unchanged, 12 of them in metallic glasses. Three more, in trial cells of nitrides, gave no comparison, as the repeat found a lower start. No larger cell was tried.", "the_host": {"cells": "3 periodic cells with no surface, chosen from four or five for a low energy and no strong Bragg peak, though so small a cell can be partly ordered or demixed. Learned potentials quenched them from the melt (NEP89, under 1 GPa, at about 9 and 40 K/ps). The learned PET-MAD-S 1.6 annealed each briefly and kept whichever of 600 or more local disturbances, swaps of unlike atoms among them, lowered it, and r²SCAN relaxed it to about zero stress. Such a glass can still settle further, and a deposited film can be more porous, less pure or crystalline.", "atoms_in_a_cell": {"B": 80, "Zr": 40}, "in_r²SCAN_without_spin": {"density_g_cm3": 5.58, "one_cell's_rough_bulk_modulus_GPa": 190, "states_at_the_Fermi_level_per_eV_and_atom": 0.25, "mean_Bader_charges_e": {"B": -0.79, "Zr": 1.57}}}, "over_the_hops": {"on_Zr_sites": {"substitution_energy_eV": {"count": 4, "mean": {"r²SCAN": 1.53, "PBEsol": 1.54, "RPBE": 1.38}, "r²SCAN's_range": [0.63, 2.38], "r²SCAN's_standard_error": 0.42, "methods'_agreement_beyond_0.05_eV": {"on_each_member's_sign": {"agree": 4, "disagree": 0}, "on_each_pair's_order": {"agree": 6, "disagree": 0}}}, "binding_to_the_vacancy_eV": {"count": 4, "mean": {"r²SCAN": 0.07, "PBEsol": 0.11, "RPBE": 0.08}, "r²SCAN's_range": [-0.28, 0.46], "r²SCAN's_standard_error": 0.15, "methods'_agreement_beyond_0.05_eV": {"on_each_member's_sign": {"agree": 3, "disagree": 0, "too_close_to_tell": 1}, "on_each_pair's_order": {"agree": 5, "disagree": 0, "too_close_to_tell": 1}}}, "barrier_eV": {"count": 4, "mean": {"r²SCAN": 1.72, "PBEsol": 1.92, "RPBE": 1.7}, "r²SCAN's_range": [1.12, 2.26], "r²SCAN's_standard_error": 0.26, "methods'_agreement_beyond_0.05_eV": {"on_each_member's_sign": {"agree": 4, "disagree": 0}, "on_each_pair's_order": {"agree": 6, "disagree": 0}}}, "activation_over_the_host's_own_atom_eV": {"count": 4, "mean": {"r²SCAN": 0.34, "PBEsol": 0.41, "RPBE": 0.3}, "r²SCAN's_range": [-0.69, 1.69], "r²SCAN's_standard_error": 0.51, "methods'_agreement_beyond_0.05_eV": {"on_each_member's_sign": {"agree": 3, "disagree": 0, "too_close_to_tell": 1}, "on_each_pair's_order": {"agree": 6, "disagree": 0}}}}}, "hops": [{"hop": 1, "cell": 1, "between_sites_of": "Zr", "barrier_eV": {"r²SCAN": 1.48, "PBEsol": 1.7, "RPBE": 1.46}, "end_over_start_eV": {"r²SCAN": -0.83, "PBEsol": -0.57, "RPBE": -0.69}, "substitution_energy_eV": {"r²SCAN": 2.07, "PBEsol": 2.13, "RPBE": 1.9}, "binding_to_the_vacancy_eV": {"r²SCAN": 0.46, "PBEsol": 0.51, "RPBE": 0.46}, "activation_over_the_host's_own_atom_eV": {"r²SCAN": -0.07, "PBEsol": -0.01, "RPBE": -0.11}, "barrier_of_the_host's_own_atom_eV": {"r²SCAN": 1.09, "PBEsol": 1.2, "RPBE": 1.11}, "vacancy's_formation_energy_with_no_guest_eV": {"r²SCAN": 4.15, "PBEsol": 4.43, "RPBE": 3.87}, "log10_of_the_hop's_rate_per_s": {"100 °C": {"r²SCAN": -7.1, "PBEsol": -10.1, "RPBE": -6.8, "spread": 3.3}, "400 °C": {"r²SCAN": 2.1, "PBEsol": 0.4, "RPBE": 2.2, "spread": 1.8}}, "in_r²SCAN": {"with_no_vacancy": {"distance_from_the_site_Å": 0.6, "neighbours": {"B": {"count": 6, "shortest_Å": 2.2, "mean_Å": 2.34}, "Zr": {"count": 6, "shortest_Å": 2.79, "mean_Å": 3.11}}, "charge_e": -0.26, "volume_Å³": 17.8, "moment_μB": 0.0}, "at_the_start": {"neighbours": {"B": {"count": 7, "shortest_Å": 2.17, "mean_Å": 2.39}, "Zr": {"count": 5, "shortest_Å": 2.83, "mean_Å": 3.13}}, "charge_e": -0.12, "volume_Å³": 18.0, "moment_μB": 0.0, "atoms_near": "B 1.62 0.73 -1.26; B -1.30 -0.43 -1.72; B -0.62 -1.95 -1.09; B 2.15 -0.80 -0.48; B 1.07 -2.16 -0.55; B -1.78 1.82 0.15; B 0.84 0.96 2.31; Zr 1.26 -1.52 2.03; B -2.32 -1.46 -0.72; Zr 0.88 -0.91 -2.74; Zr -0.05 2.92 1.08; Zr 2.76 1.29 0.80; B -0.09 -3.18 0.31; Zr -3.48 0.25 0.59; B 2.35 2.22 -1.45; B 0.22 -0.04 3.55"}, "at_the_top": {"neighbours": {"B": {"count": 6, "shortest_Å": 1.99, "mean_Å": 2.33}, "Zr": {"count": 4, "shortest_Å": 2.7, "mean_Å": 3.08}}, "charge_e": -0.18, "volume_Å³": 19.0, "moment_μB": 0.0, "atoms_near": "B -0.22 -1.17 -1.60; B -1.02 1.73 0.82; B -1.21 -1.83 -0.34; B -1.76 1.36 -0.60; B -0.33 2.52 -0.54; Zr -2.45 -0.34 1.09; B 0.44 -2.60 -0.66; B 2.63 0.01 -0.80; Zr 1.21 2.21 1.37; B -1.37 1.58 2.42; B -0.33 -0.59 -3.18; Zr -2.52 -0.44 -2.05; B 1.99 0.35 2.79; Zr 1.96 -1.60 -2.39; B 3.22 -1.53 -0.09; B 2.15 -2.87 -0.22"}, "moving_most_across_the_top": "the guest", "at_the_end": {"neighbours": {"B": {"count": 7, "shortest_Å": 2.11, "mean_Å": 2.24}, "Zr": {"count": 7, "shortest_Å": 2.92, "mean_Å": 3.26}}, "charge_e": -0.18, "volume_Å³": 16.3, "moment_μB": 0.0}, "jump_Å": 2.73, "neighbours_left_behind": 7, "other_atoms_that_moved_over_1_Å": [], "band": [[0.0, 0.0], [0.5, 0.61], [1.3, 1.6], [1.7, 1.04], [2.2, 0.68], [2.6, -0.65], [2.7, -0.86]], "other_bands'_tops_eV": ["1.60"], "moved_with_spin": false, "rise_in_the_cell's_pressure_from_start_to_top_GPa": 0.83, "estimated_change_at_a_relaxed_volume_eV": {"barrier": 0.04}}}, {"hop": 2, "cell": 1, "between_sites_of": "Zr", "barrier_eV": {"r²SCAN": 1.12, "PBEsol": 1.33, "RPBE": 1.19}, "end_over_start_eV": {"r²SCAN": 0.5, "PBEsol": 0.7, "RPBE": 0.58}, "substitution_energy_eV": {"r²SCAN": 2.38, "PBEsol": 2.45, "RPBE": 2.17}, "binding_to_the_vacancy_eV": {"r²SCAN": 0.11, "PBEsol": 0.09, "RPBE": 0.08}, "activation_over_the_host's_own_atom_eV": {"r²SCAN": -0.69, "PBEsol": -0.71, "RPBE": -0.6}, "barrier_of_the_host's_own_atom_eV": {"r²SCAN": 1.7, "PBEsol": 1.94, "RPBE": 1.72}, "vacancy's_formation_energy_with_no_guest_eV": {"r²SCAN": 3.8, "PBEsol": 4.2, "RPBE": 3.57}, "log10_of_the_hop's_rate_per_s": {"100 °C": {"r²SCAN": -2.2, "PBEsol": -5.1, "RPBE": -3.2, "spread": 2.9}, "400 °C": {"r²SCAN": 4.8, "PBEsol": 3.2, "RPBE": 4.2, "spread": 1.6}}, "in_r²SCAN": {"with_no_vacancy": {"distance_from_the_site_Å": 0.4, "neighbours": {"B": {"count": 8, "shortest_Å": 2.24, "mean_Å": 2.38}, "Zr": {"count": 6, "shortest_Å": 2.81, "mean_Å": 3.23}}, "charge_e": -0.05, "volume_Å³": 16.8, "moment_μB": 0.0}, "at_the_start": {"neighbours": {"B": {"count": 8, "shortest_Å": 2.2, "mean_Å": 2.35}, "Zr": {"count": 6, "shortest_Å": 2.82, "mean_Å": 3.24}}, "charge_e": -0.12, "volume_Å³": 16.8, "moment_μB": 0.0, "atoms_near": "B 0.80 0.27 2.03; B -1.05 0.51 1.94; B 0.87 -1.35 1.61; B -2.15 -0.27 -0.74; B 1.65 1.43 0.73; B 0.84 -2.26 0.09; B -1.17 0.26 -2.18; B -2.23 0.92 0.83; Zr -1.75 -1.90 1.13; Zr -0.77 -2.26 -1.83; B -0.30 1.86 -2.42; Zr -0.60 2.95 1.08; B 1.42 1.86 2.31; Zr 2.02 2.32 -1.34; B -0.07 1.42 3.09; B 2.76 -1.89 -0.69; Zr 1.16 -0.08 -3.27; B 0.61 -2.98 1.73"}, "at_the_top": {"neighbours": {"B": {"count": 8, "shortest_Å": 2.11, "mean_Å": 2.33}, "Zr": {"count": 3, "shortest_Å": 3.16, "mean_Å": 3.28}}, "charge_e": 0.04, "volume_Å³": 19.1, "moment_μB": 0.0, "atoms_near": "B -1.12 -1.51 0.97; B -0.25 2.11 0.12; B 1.40 1.78 -0.14; B -0.90 1.50 1.45; B 0.43 -1.69 -1.45; B -1.73 -0.06 1.53; B 0.88 1.89 1.58; B -1.30 -2.27 -0.63; B 2.20 -1.72 -0.90; Zr 1.79 0.04 -2.61; Zr -0.15 2.38 -2.14; B 2.85 -1.74 0.82; Zr 0.79 -3.37 0.29; B 2.47 2.19 -1.33; B -2.35 1.41 2.29; B -1.58 -3.06 0.96"}, "moving_most_across_the_top": "the guest", "at_the_end": {"neighbours": {"B": {"count": 6, "shortest_Å": 2.15, "mean_Å": 2.29}, "Zr": {"count": 4, "shortest_Å": 2.95, "mean_Å": 3.2}}, "charge_e": -0.2, "volume_Å³": 17.9, "moment_μB": 0.0}, "jump_Å": 3.4, "neighbours_left_behind": 12, "other_atoms_that_moved_over_1_Å": [], "band": [[0.0, 0.0], [0.4, 0.21], [1.0, 0.29], [1.3, 0.56], [1.7, 0.91], [2.3, 1.12], [3.2, 0.64], [3.4, 0.49]], "moved_with_spin": false, "rise_in_the_cell's_pressure_from_start_to_top_GPa": 0.32, "estimated_change_at_a_relaxed_volume_eV": {"barrier": 0.01}}}, {"hop": 3, "cell": 2, "between_sites_of": "Zr", "barrier_eV": {"r²SCAN": 2.0, "PBEsol": 2.26, "RPBE": 1.96}, "end_over_start_eV": {"r²SCAN": 0.98, "PBEsol": 1.09, "RPBE": 0.98}, "substitution_energy_eV": {"r²SCAN": 1.02, "PBEsol": 0.95, "RPBE": 0.91}, "binding_to_the_vacancy_eV": {"r²SCAN": 0.01, "PBEsol": 0.05, "RPBE": 0.02}, "activation_over_the_host's_own_atom_eV": {"r²SCAN": 0.45, "PBEsol": 0.5, "RPBE": 0.36}, "barrier_of_the_host's_own_atom_eV": {"r²SCAN": 1.54, "PBEsol": 1.71, "RPBE": 1.58}, "vacancy's_formation_energy_with_no_guest_eV": {"r²SCAN": 5.12, "PBEsol": 5.4, "RPBE": 4.78}, "log10_of_the_hop's_rate_per_s": {"100 °C": {"r²SCAN": -14.1, "PBEsol": -17.6, "RPBE": -13.6, "spread": 4.0}, "400 °C": {"r²SCAN": -1.8, "PBEsol": -3.7, "RPBE": -1.5, "spread": 2.2}}, "in_r²SCAN": {"with_no_vacancy": {"distance_from_the_site_Å": 0.4, "neighbours": {"B": {"count": 7, "shortest_Å": 2.25, "mean_Å": 2.34}, "Zr": {"count": 5, "shortest_Å": 2.95, "mean_Å": 3.0}}, "charge_e": -0.18, "volume_Å³": 16.3, "moment_μB": 0.0}, "at_the_start": {"neighbours": {"B": {"count": 7, "shortest_Å": 2.27, "mean_Å": 2.33}, "Zr": {"count": 5, "shortest_Å": 2.92, "mean_Å": 3.12}}, "charge_e": -0.11, "volume_Å³": 16.5, "moment_μB": 0.0, "atoms_near": "B -0.77 -1.80 1.15; B -2.10 -0.70 0.61; B 1.93 -0.43 -1.16; B 0.15 -2.29 -0.27; B 1.21 1.06 -1.66; B 1.24 0.18 2.02; B 0.43 1.64 1.79; B -1.09 2.17 1.31; B -0.73 2.79 -0.26; B 0.02 2.32 -1.72; Zr -2.48 1.01 -1.16; Zr -1.09 -0.01 2.77; Zr 0.04 -1.38 -2.65; Zr 2.81 1.23 0.51; Zr -2.37 -2.49 -1.07"}, "at_the_top": {"neighbours": {"B": {"count": 5, "shortest_Å": 2.04, "mean_Å": 2.23}, "Zr": {"count": 3, "shortest_Å": 2.91, "mean_Å": 3.03}}, "charge_e": 0.0, "volume_Å³": 18.8, "moment_μB": 0.9, "cell's_moment_μB": 1.1, "moment's_size_in_each_method_μB": {"r²SCAN": 0.9, "PBEsol": 0.0, "RPBE": 0.0}, "atoms_near": "B -1.02 -1.63 -0.68; B 1.16 0.46 -1.61; B 0.43 1.11 1.79; B -1.85 -1.08 0.79; B 0.19 1.82 -1.91; Zr 2.01 2.10 0.22; B -0.46 2.52 1.51; B 2.84 0.08 -1.13; Zr -0.85 -0.60 -2.90; B 0.37 -2.88 -1.07; Zr -1.98 0.81 2.26; B -3.12 -0.01 0.31; B 2.08 0.67 2.31; B -1.57 -1.65 2.45"}, "moving_most_across_the_top": "the guest", "at_the_end": {"neighbours": {"B": {"count": 7, "shortest_Å": 2.08, "mean_Å": 2.36}, "Zr": {"count": 4, "shortest_Å": 3.0, "mean_Å": 3.29}}, "charge_e": 0.1, "volume_Å³": 17.2, "moment_μB": 0.0}, "jump_Å": 2.59, "neighbours_left_behind": 7, "other_atoms_that_moved_over_1_Å": [], "band": [[0.0, 0.0], [0.3, 0.2], [0.7, 0.84], [1.2, 2.04], [1.8, 1.17], [2.1, 1.03], [2.6, 0.9]], "moved_with_spin": false, "rise_in_the_cell's_pressure_from_start_to_top_GPa": 1.04, "estimated_change_at_a_relaxed_volume_eV": {"barrier": 0.07}}}, {"hop": 4, "cell": 3, "between_sites_of": "Zr", "barrier_eV": {"r²SCAN": 2.26, "PBEsol": 2.38, "RPBE": 2.2}, "end_over_start_eV": {"r²SCAN": 1.71, "PBEsol": 1.77, "RPBE": 1.65}, "substitution_energy_eV": {"r²SCAN": 0.63, "PBEsol": 0.64, "RPBE": 0.56}, "binding_to_the_vacancy_eV": {"r²SCAN": -0.28, "PBEsol": -0.21, "RPBE": -0.24}, "activation_over_the_host's_own_atom_eV": {"r²SCAN": 1.69, "PBEsol": 1.84, "RPBE": 1.53}, "barrier_of_the_host's_own_atom_eV": {"r²SCAN": 0.85, "PBEsol": 0.74, "RPBE": 0.92}, "vacancy's_formation_energy_with_no_guest_eV": {"r²SCAN": 3.72, "PBEsol": 4.1, "RPBE": 3.45}, "log10_of_the_hop's_rate_per_s": {"100 °C": {"r²SCAN": -17.6, "PBEsol": -19.2, "RPBE": -16.9, "spread": 2.3}, "400 °C": {"r²SCAN": -3.8, "PBEsol": -4.6, "RPBE": -3.3, "spread": 1.3}}, "in_r²SCAN": {"with_no_vacancy": {"distance_from_the_site_Å": 0.3, "neighbours": {"B": {"count": 8, "shortest_Å": 2.13, "mean_Å": 2.32}, "Zr": {"count": 7, "shortest_Å": 2.79, "mean_Å": 3.23}}, "charge_e": -0.18, "volume_Å³": 16.4, "moment_μB": 0.0}, "at_the_start": {"neighbours": {"B": {"count": 8, "shortest_Å": 2.13, "mean_Å": 2.31}, "Zr": {"count": 6, "shortest_Å": 2.81, "mean_Å": 3.22}}, "charge_e": -0.01, "volume_Å³": 16.8, "moment_μB": 0.0, "atoms_near": "B 0.10 0.45 2.08; B -1.39 1.05 1.44; B 0.23 -0.26 -2.24; B 0.01 -2.23 0.59; B 0.89 -1.30 1.70; B 1.55 0.70 -1.60; B -1.38 0.35 -1.93; B -2.43 -0.13 0.50; B 2.66 0.80 -0.38; Zr 1.96 -1.74 -1.02; Zr -1.20 -2.21 -1.50; Zr -1.47 -1.43 2.62; Zr -0.05 2.35 -2.48; Zr 2.67 0.40 2.09; Zr -2.51 2.29 -0.45"}, "at_the_top": {"neighbours": {"B": {"count": 4, "shortest_Å": 2.15, "mean_Å": 2.23}, "Zr": {"count": 5, "shortest_Å": 2.99, "mean_Å": 3.26}}, "charge_e": 0.07, "volume_Å³": 20.1, "moment_μB": 0.9, "cell's_moment_μB": 1.1, "moment's_size_in_each_method_μB": {"r²SCAN": 0.9, "PBEsol": 0.2, "RPBE": 0.5}, "atoms_near": "B -0.40 -1.30 1.66; B 0.95 -0.81 -1.85; B -1.89 -0.59 1.08; B 2.08 -0.73 -0.58; B -2.09 1.11 1.52; Zr -0.65 0.74 -2.83; B -0.37 -1.81 -2.46; Zr 2.16 -1.23 1.83; B 3.12 0.38 0.27; Zr -3.00 0.68 -0.76; B -1.76 2.59 0.50; B 0.47 2.73 -1.85; B -2.04 -1.27 -2.31; B -1.48 2.64 -1.44; B 0.34 -2.99 1.51; Zr 2.31 1.21 -2.26; B 0.11 -1.18 3.25; B 1.77 3.05 -0.57; Zr 1.25 -3.15 -1.13"}, "moving_most_across_the_top": "the guest", "at_the_end": {"neighbours": {"B": {"count": 5, "shortest_Å": 2.23, "mean_Å": 2.37}, "Zr": {"count": 4, "shortest_Å": 2.86, "mean_Å": 3.12}}, "charge_e": -0.11, "volume_Å³": 19.0, "moment_μB": 0.0}, "jump_Å": 3.49, "neighbours_left_behind": 12, "other_atoms_that_moved_over_1_Å": [], "band": [[0.0, 0.0], [0.4, 0.41], [1.7, 2.43], [2.4, 1.95], [2.5, 1.98], [2.3, 2.4], [2.7, 2.23], [3.5, 1.63]], "other_bands'_tops_eV": ["2.46"], "moved_with_spin": false, "rise_in_the_cell's_pressure_from_start_to_top_GPa": -0.34, "estimated_change_at_a_relaxed_volume_eV": {"barrier": -0.02}}}], "run_times": ["r²SCAN relaxations and elastic bands in our DFT code, for a hop into a vacancy, 8 runs (119 atoms): 21 to 89 s each on one H200.", "searches for lower electronic states, and single points in r²SCAN, PBEsol and RPBE, in our DFT code, 13 runs (119 to 120 atoms): 20 to 71 s each on one H200.", "a search for paths on the learned potential PET-MAD-S 1.6, 4 runs (119 atoms): 944 to 1,145 s each on 4 vCPUs (AMD EPYC).", "r²SCAN relaxations in our DFT code, of a guest on the host's site, 4 runs (120 atoms): 110 to 165 s each on 8 vCPUs (AMD EPYC, Intel Xeon).", "r²SCAN relaxation of an element's crystal in our DFT code, 2 runs (2 atoms): 12 s each on 8 vCPUs (AMD EPYC).", "PBEsol relaxation of an element's crystal in our DFT code, 2 runs (2 atoms): 8 to 9 s each on 8 vCPUs (AMD EPYC).", "RPBE relaxation of an element's crystal in our DFT code, 2 runs (2 atoms): 8 to 9 s each on 8 vCPUs (AMD EPYC).", "searches for lower electronic states, and single points in r²SCAN, PBEsol and RPBE, in our DFT code, 2 runs (120 atoms): 23 to 24 s each on one H100."]}